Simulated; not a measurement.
{"material": "KNbO₃/AgTaO₃ on SrTiO₃(001)", "family": "junctions of perovskite oxides", "design": {"substrate": "SrTiO3", "face": "001", "first": "KNbO3", "second": "AgTaO3"}, "junction": "KNbO₃/AgTaO₃ on SrTiO₃(001)", "structure": "perovskite", "substrate": "SrTiO₃", "face": "(001)", "method": {"program": "dft", "version": "0.2.0 for most permittivities and relaxations of superlattices", "settings": "PAW at 520 eV. Each layer is relaxed in r²SCAN as a strained bulk crystal. Its band edges are those of a dielectric-dependent hybrid, which is PBE0 with its share of exact exchange set once to the inverse of the layer's electronic permittivity in r²SCAN. r²SCAN adds the shifts from a finer k-mesh and from spin–orbit coupling. The potentials at the atoms of an r²SCAN superlattice line up the two layers, whose middles are held while the interfaces relax, and the barriers are the mean of its two interfaces'."}, "check_against_measurements": {"summary": "The barrier for holes was compared with five measured junctions (Schafranek et al., 2011; Treske et al., 2015; Baniecki et al., 2017; Kim et al., 2019; Hoffmann et al., 2026), which are too few for a verdict. Two of the five are photoemission values that their authors think 0.3 and 0.4 eV too small, and two more junctions were left out since laboratories disagree. Its mean error was 0.58 eV in a value, more than the measured values' mean size of 0.34 eV, and 0.43 eV in a change between two junctions, which beats predicting no change (0.73 eV) only through one of the five. Two barriers calculated as 1.1 eV were measured as 0.16 and 0.30 eV, and one calculated as −0.54 eV as 0.15 eV. HSE06, which hadn't been chosen beforehand, did better on the same five, with 0.37 eV in a value and 0.16 eV in a change. The barrier for electrons did worse than predicting no change, with a mean error of 1.2 eV on six junctions, whose values were derived from valence offsets and gaps, or from tunnelling fits that their authors call underestimates (Kim et al., 2017 and 2019; Cho et al., 2021). Alloys and the gaps are unchecked.", "properties": {"barrier for holes": {"bar": "missed, with too few cases, an error in a change of 0.43 eV, against a bar of 0.35 and 0.73 for predicting no change, and an error in a value of 0.58 eV, against a bar of 0.17", "least_change_taken_as_resolved": "0.75 eV"}}, "failed": {"barrier for electrons": "an error in a change of 0.83 eV, against a bar of 0.13 and 0.27 for predicting no change"}}, "warnings": "An alloy is one small ordered cell, the interfaces are undoped, and the atoms don't vibrate. Whether a layer could be grown, or would relax its strain, separate or take another structure, is untested. Each bulk layer keeps a centre of inversion, so a ferroelectric is calculated unpolarised. The superlattice's free planes can polarise. In five junctions with a titanate, barring their moves in the plane changed the r²SCAN line-up by up to 0.05 eV. Relaxed in the DFT code's r²SCAN, eleven alloys' lattice constants lay from 0.1% below to 0.8% above the interpolated ones, so an alloy's strains can be out by that much. Two B cations in equal amounts are in rock-salt order, whose gap may be far from a random alloy's. The layers share an AO plane at one interface and a BO₂ plane at the other, and the barriers are the mean of the two. Those planes leave no charge even where the cations' valences differ, so any electron gas is left out.", "definitions": "The barrier for electrons is the second layer's conduction edge less the first's, and that for holes is the first's valence edge less the second's. Of the four methods, the last is the result, and the only one that the check against measurements speaks of. The substrate only sets the lattice in the plane. Strain is positive under tension, against a lattice that in an alloy is interpolated linearly between calculated ones.", "barriers_from_the_first_layer_into_the_second_eV": {"r²SCAN": {"electrons": 0.789, "holes": -0.487}, "HSE06": {"electrons": 0.888, "holes": -0.375}, "dielectric-dependent hybrid": {"electrons": 0.85, "holes": -0.468}, "that hybrid with spin–orbit coupling": {"electrons": 0.872, "holes": -0.57}}, "calculated_alignment": "staggered (type II)", "layers": [{"material": "KNbO₃", "is_an_ordered_model_of_an_alloy": false, "strains_along_the_cell_vectors_in_the_plane_percent": [-2.26, -2.26], "principal_strains_in_the_plane_percent": [-2.26, -2.26], "strain_along_the_growth_percent": 0.91, "mean_bonds_A": {"Nb–O": 1.974}, "mean_B_O_B_angles_degrees": {"in the plane": 179.7, "across the plane": 179.9}, "electronic_permittivity_r2scan": 5.63, "share_of_exact_exchange": 0.178, "orbitals_of_the_edges_r2scan": {"valence": {"O 2p": 0.999}, "conduction": {"Nb 4d": 1.0}}, "gap_eV": {"r²SCAN": 2.002, "HSE06": 2.894, "dielectric-dependent hybrid": 3.028, "that hybrid with spin–orbit coupling": 2.983}, "structure_before_relaxing_A": {"symbols": ["O", "O", "O", "O", "O", "O", "O", "O", "O", "O", "O", "O", "Nb", "Nb", "Nb", "Nb", "K", "K", "K", "K"], "cell": [[5.524, 0.0, 0.0], [0.0, 5.524, 0.0], [0.0, 0.0, 8.102603]], "positions": [[1.2429, 1.5191, -0.202594], [4.0049, 1.2429, 0.202594], [1.5191, 4.2811, -0.202594], [4.2811, 4.0049, 0.202594], [0.276161, 0.0, 2.025651], [2.485839, 2.762, 2.025651], [1.2429, 1.5191, 4.253895], [4.0049, 1.2429, 3.848708], [1.5191, 4.2811, 4.253895], [4.2811, 4.0049, 3.848708], [-0.276161, 0.0, 6.076952], [3.038161, 2.762, 6.076952], [0.0, 0.0, 0.0], [2.762, 2.762, 0.0], [0.0, 0.0, 4.051302], [2.762, 2.762, 4.051302], [2.762, 0.0, 2.025651], [0.0, 2.762, 2.025651], [2.762, 0.0, 6.076952], [0.0, 2.762, 6.076952]]}, "structure_after_relaxing_A": {"symbols": ["O", "O", "O", "O", "O", "O", "O", "O", "O", "O", "O", "O", "Nb", "Nb", "Nb", "Nb", "K", "K", "K", "K"], "cell": [[5.524, 0.0, 0.0], [0.0, 5.524, 0.0], [0.0, 0.0, 8.064634]], "positions": [[1.378053, 1.383935, 8.0637], [4.140053, 1.378065, 0.000934], [1.383947, 4.145935, 8.0637], [4.145947, 4.140065, 0.000934], [0.001094, 0.00026, 2.016159], [2.760906, 2.76226, 2.016159], [1.378053, 1.383935, 4.033251], [4.140053, 1.378065, 4.031383], [1.383947, 4.145935, 4.033251], [4.145947, 4.140065, 4.031383], [5.522906, -0.00026, 6.048476], [2.763094, 2.76174, 6.048476], [0.0, -0.0, 0.0], [2.762, 2.762, 0.0], [0.0, -0.0, 4.032317], [2.762, 2.762, 4.032317], [2.762119, 2.6e-05, 2.016159], [-0.000119, 2.762026, 2.016159], [2.761881, -2.6e-05, 6.048476], [0.000119, 2.761974, 6.048476]]}}, {"material": "AgTaO₃", "is_an_ordered_model_of_an_alloy": false, "strains_along_the_cell_vectors_in_the_plane_percent": [-0.54, -0.54], "principal_strains_in_the_plane_percent": [-0.54, -0.54], "strain_along_the_growth_percent": 0.44, "mean_bonds_A": {"Ta–O": 1.987}, "mean_B_O_B_angles_degrees": {"in the plane": 159.7, "across the plane": 163.9}, "electronic_permittivity_r2scan": 5.94, "share_of_exact_exchange": 0.168, "orbitals_of_the_edges_r2scan": {"valence": {"O 2p": 0.431, "Ag 4d": 0.563}, "conduction": {"Ta 5d": 1.0}}, "gap_eV": {"r²SCAN": 2.304, "HSE06": 3.408, "dielectric-dependent hybrid": 3.41, "that hybrid with spin–orbit coupling": 3.285}, "structure_before_relaxing_A": {"symbols": ["O", "O", "O", "O", "O", "O", "O", "O", "O", "O", "O", "O", "Ta", "Ta", "Ta", "Ta", "Ag", "Ag", "Ag", "Ag"], "cell": [[5.524, 0.0, 0.0], [0.0, 5.524, 0.0], [0.0, 0.0, 7.879565]], "positions": [[1.2429, 1.5191, -0.197003], [4.0049, 1.2429, 0.197003], [1.5191, 4.2811, -0.197003], [4.2811, 4.0049, 0.197003], [0.276181, 0.0, 1.969891], [2.485819, 2.762, 1.969891], [1.5191, 1.2429, 4.136785], [4.2811, 1.5191, 3.74278], [1.2429, 4.0049, 4.136785], [4.0049, 4.2811, 3.74278], [-0.276181, 0.0, 5.909673], [3.038181, 2.762, 5.909673], [0.0, 0.0, 0.0], [2.762, 2.762, 0.0], [0.0, 0.0, 3.939782], [2.762, 2.762, 3.939782], [2.762, 0.0, 1.969891], [0.0, 2.762, 1.969891], [2.762, 0.0, 5.909673], [0.0, 2.762, 5.909673]]}, "structure_after_relaxing_A": {"symbols": ["O", "O", "O", "O", "O", "O", "O", "O", "O", "O", "O", "O", "Ta", "Ta", "Ta", "Ta", "Ag", "Ag", "Ag", "Ag"], "cell": [[5.524, 0.0, 0.0], [0.0, 5.524, 0.0], [0.0, 0.136939, 7.888269]], "positions": [[1.178247, 1.719462, 7.688302], [3.940247, 1.179477, 0.199967], [1.583753, 4.481462, 7.688302], [4.345753, 3.941477, 0.199967], [0.27963, 0.034235, 1.972067], [2.48237, 2.796235, 1.972067], [1.583753, 1.247947, 4.144102], [4.345753, 1.650993, 3.744168], [1.178247, 4.009947, 4.144102], [3.940247, 4.412993, 3.744168], [5.24437, 0.102704, 5.916202], [3.04163, 2.864704, 5.916202], [0.0, 0.0, 0.0], [2.762, 2.762, 0.0], [0.0, 0.06847, 3.944135], [2.762, 2.83047, 3.944135], [2.748372, 0.034235, 1.972067], [0.013628, 2.796235, 1.972067], [2.775628, 0.102704, 5.916202], [-0.013628, 2.864704, 5.916202]]}}], "superlattice": {"thicknesses_A": {"AgTaO₃": 21.7, "KNbO₃": 26.2}, "atoms_held": [1, 3, 6, 8, 11, 14, 17, 20, 23, 26, 29, 31, 34, 36, 39, 42, 45, 48, 51, 53, 56, 59, 63, 66, 70, 73, 76, 79, 82, 85, 89, 92, 95, 98, 102, 105, 108, 111, 115, 118], "structure_before_relaxing_A": {"symbols": ["O", "O", "O", "O", "O", "O", "O", "O", "O", "O", "O", "O", "O", "O", "O", "O", "O", "O", "O", "O", "O", "O", "O", "O", "O", "O", "O", "O", "O", "O", "O", "O", "O", "Ta", "Ta", "Ta", "Ta", "Ta", "Ta", "Ta", "Ta", "Ta", "Ta", "Ta", "Ag", "Ag", "Ag", "Ag", "Ag", "Ag", "Ag", "Ag", "Ag", "Ag", "Ag", "O", "O", "O", "O", "O", "O", "O", "O", "O", "O", "O", "O", "O", "O", "O", "O", "O", "O", "O", "O", "O", "O", "O", "O", "O", "O", "O", "O", "O", "O", "O", "O", "O", "O", "O", "O", "O", "O", "O", "Nb", "Nb", "Nb", "Nb", "Nb", "Nb", "Nb", "Nb", "Nb", "Nb", "Nb", "Nb", "Nb", "K", "K", "K", "K", "K", "K", "K", "K", "K", "K", "K", "K", "K"], "cell": [[5.524, 0.0, 0.0], [0.0, 5.524, 0.0], [0.0, 0.376582, 47.9028]], "positions": [[1.178247, 1.959105, 47.702833], [1.178247, 1.719462, 7.688302], [1.178247, 1.856401, 15.576571], [3.940247, 1.316416, 8.088236], [3.940247, 1.453355, 15.976505], [1.583753, 4.721105, 47.702833], [1.583753, 4.481462, 7.688302], [1.583753, 4.618401, 15.576571], [4.345753, 4.078416, 8.088236], [4.345753, 4.215355, 15.976505], [0.27963, 0.034235, 1.972067], [0.27963, 0.171174, 9.860336], [0.27963, 0.308113, 17.748605], [2.48237, 2.796235, 1.972067], [2.48237, 2.933174, 9.860336], [2.48237, 3.070113, 17.748605], [1.583753, 1.247947, 4.144102], [1.583753, 1.384886, 12.032371], [1.583753, 1.521825, 19.92064], [4.345753, 1.650993, 3.744168], [4.345753, 1.787932, 11.632437], [4.345753, 1.924871, 19.520706], [1.178247, 4.009947, 4.144102], [1.178247, 4.146886, 12.032371], [1.178247, 4.283825, 19.92064], [3.940247, 4.412993, 3.744168], [3.940247, 4.549932, 11.632437], [3.940247, 4.686871, 19.520706], [5.24437, 0.102704, 5.916202], [5.24437, 0.239643, 13.804471], [3.04163, 2.864704, 5.916202], [3.04163, 3.001643, 13.804471], [3.04163, 3.138582, 21.69274], [0.0, -0.0, -0.0], [0.0, 0.136939, 7.888269], [0.0, 0.273878, 15.776538], [2.762, 2.898939, 7.888269], [2.762, 3.035878, 15.776538], [0.0, 0.06847, 3.944135], [0.0, 0.205409, 11.832404], [0.0, 0.342348, 19.720673], [2.762, 2.83047, 3.944135], [2.762, 2.967409, 11.832404], [2.762, 3.104348, 19.720673], [2.748372, 0.034235, 1.972067], [2.748372, 0.171174, 9.860336], [2.748372, 0.308113, 17.748605], [0.013628, 2.796235, 1.972067], [0.013628, 2.933174, 9.860336], [0.013628, 3.070113, 17.748605], [2.775628, 0.102704, 5.916202], [2.775628, 0.239643, 13.804471], [5.510372, 2.864704, 5.916202], [5.510372, 3.001643, 13.804471], [5.510372, 3.138582, 21.69274], [1.378053, 1.760517, 23.707964], [1.378053, 1.760517, 31.772598], [1.378053, 1.760517, 39.837232], [4.140053, 1.754647, 23.709832], [4.140053, 1.754647, 31.774466], [4.140053, 1.754647, 39.8391], [4.140053, 1.378065, 0.000934], [1.383947, 4.522517, 23.707964], [1.383947, 4.522517, 31.772598], [1.383947, 4.522517, 39.837232], [4.145947, 4.516647, 23.709832], [4.145947, 4.516647, 31.774466], [4.145947, 4.516647, 39.8391], [4.145947, 4.140065, 0.000934], [0.001094, 0.376842, 25.725057], [0.001094, 0.376842, 33.789691], [0.001094, 0.376842, 41.854325], [2.760906, 3.138842, 25.725057], [2.760906, 3.138842, 33.789691], [2.760906, 3.138842, 41.854325], [1.378053, 1.760517, 27.742149], [1.378053, 1.760517, 35.806783], [1.378053, 1.760517, 43.871417], [4.140053, 1.754647, 27.740281], [4.140053, 1.754647, 35.804915], [4.140053, 1.754647, 43.869549], [1.383947, 4.522517, 27.742149], [1.383947, 4.522517, 35.806783], [1.383947, 4.522517, 43.871417], [4.145947, 4.516647, 27.740281], [4.145947, 4.516647, 35.804915], [4.145947, 4.516647, 43.869549], [5.522906, 0.376322, 21.69274], [5.522906, 0.376322, 29.757374], [5.522906, 0.376322, 37.822008], [5.522906, 0.376322, 45.886642], [2.763094, 3.138322, 29.757374], [2.763094, 3.138322, 37.822008], [2.763094, 3.138322, 45.886642], [0.0, 0.376582, 23.708898], [0.0, 0.376582, 31.773532], [0.0, 0.376582, 39.838166], [2.762, 3.138582, 23.708898], [2.762, 3.138582, 31.773532], [2.762, 3.138582, 39.838166], [2.762, 2.762, -0.0], [0.0, 0.376582, 27.741215], [0.0, 0.376582, 35.805849], [0.0, 0.376582, 43.870483], [2.762, 3.138582, 27.741215], [2.762, 3.138582, 35.805849], [2.762, 3.138582, 43.870483], [2.762119, 0.376608, 25.725057], [2.762119, 0.376608, 33.789691], [2.762119, 0.376608, 41.854325], [5.523881, 3.138608, 25.725057], [5.523881, 3.138608, 33.789691], [5.523881, 3.138608, 41.854325], [2.761881, 0.376556, 21.69274], [2.761881, 0.376556, 29.757374], [2.761881, 0.376556, 37.822008], [2.761881, 0.376556, 45.886642], [0.000119, 3.138556, 29.757374], [0.000119, 3.138556, 37.822008], [0.000119, 3.138556, 45.886642]]}, "structure_after_relaxing_A": {"symbols": ["O", "O", "O", "O", "O", "O", "O", "O", "O", "O", "O", "O", "O", "O", "O", "O", "O", "O", "O", "O", "O", "O", "O", "O", "O", "O", "O", "O", "O", "O", "O", "O", "O", "Ta", "Ta", "Ta", "Ta", "Ta", "Ta", "Ta", "Ta", "Ta", "Ta", "Ta", "Ag", "Ag", "Ag", "Ag", "Ag", "Ag", "Ag", "Ag", "Ag", "Ag", "Ag", "O", "O", "O", "O", "O", "O", "O", "O", "O", "O", "O", "O", "O", "O", "O", "O", "O", "O", "O", "O", "O", "O", "O", "O", "O", "O", "O", "O", "O", "O", "O", "O", "O", "O", "O", "O", "O", "O", "O", "Nb", "Nb", "Nb", "Nb", "Nb", "Nb", "Nb", "Nb", "Nb", "Nb", "Nb", "Nb", "Nb", "K", "K", "K", "K", "K", "K", "K", "K", "K", "K", "K", "K", "K"], "cell": [[5.524, 0.0, 0.0], [0.0, 5.524, 0.0], [0.0, 0.376582, 47.9028]], "positions": [[1.263208, 1.871411, 47.79243], [1.178247, 1.719462, 7.688302], [1.166156, 1.869806, 15.607778], [3.940247, 1.316416, 8.088236], [3.926671, 1.44126, 15.978758], [1.510214, 4.637837, 47.79013], [1.583753, 4.481462, 7.688302], [1.595574, 4.632198, 15.574372], [4.345753, 4.078416, 8.088236], [4.365453, 4.197591, 15.947579], [0.209455, 0.00645, 1.973324], [0.27963, 0.171174, 9.860336], [0.23147, 0.28068, 17.746607], [2.554322, 2.774372, 1.977596], [2.48237, 2.933174, 9.860336], [2.526358, 3.140183, 17.742907], [1.603284, 1.226807, 4.114763], [1.583753, 1.384886, 12.032371], [1.559433, 1.548568, 19.777158], [4.372843, 1.678352, 3.766981], [4.345753, 1.787932, 11.632437], [4.324792, 1.915926, 19.603441], [1.159148, 3.989025, 4.117229], [1.178247, 4.146886, 12.032371], [1.176823, 4.291525, 19.935735], [3.914081, 4.440915, 3.768718], [3.940247, 4.549932, 11.632437], [3.935236, 4.696916, 19.603785], [5.255791, 0.095263, 5.917627], [5.24437, 0.239643, 13.804471], [3.031947, 2.85601, 5.919078], [3.04163, 3.001643, 13.804471], [2.904194, 3.092514, 21.711851], [0.000496, 0.049781, -0.007136], [0.0, 0.136939, 7.888269], [0.00669, 0.250203, 15.771107], [2.762, 2.898939, 7.888269], [2.768193, 3.017836, 15.776086], [0.002293, 0.105772, 3.945362], [0.0, 0.205409, 11.832404], [0.006414, 0.312403, 19.718707], [2.759931, 2.868749, 3.946145], [2.762, 2.967409, 11.832404], [2.75668, 3.080515, 19.720569], [2.755406, 0.073465, 1.948939], [2.748372, 0.171174, 9.860336], [2.752162, 0.293424, 17.751207], [0.005565, 2.82676, 1.946503], [0.013628, 2.933174, 9.860336], [0.008822, 3.047523, 17.765156], [2.776266, 0.110714, 5.917971], [2.775628, 0.239643, 13.804471], [5.51007, 2.872145, 5.917884], [5.510372, 3.001643, 13.804471], [5.52627, 3.077725, 21.745182], [1.35106, 1.759206, 23.69156], [1.378053, 1.760517, 31.772598], [1.412992, 1.744328, 39.83281], [4.104401, 1.716935, 23.799892], [4.140053, 1.754647, 31.774466], [4.174719, 1.774831, 39.84154], [3.990396, 1.216083, 0.078459], [1.334856, 4.47363, 23.651412], [1.383947, 4.522517, 31.772598], [1.412477, 4.537651, 39.832643], [4.098588, 4.534252, 23.764337], [4.145947, 4.516647, 31.774466], [4.175709, 4.506565, 39.841704], [4.304698, 3.974552, 0.074139], [0.038345, 0.355255, 25.731726], [0.001094, 0.376842, 33.789691], [0.013398, 0.381566, 41.853564], [2.733888, 3.13994, 25.732696], [2.760906, 3.138842, 33.789691], [2.750011, 3.143427, 41.850301], [1.412331, 1.737261, 27.755472], [1.378053, 1.760517, 35.806783], [1.360579, 1.769917, 43.886649], [4.175484, 1.765048, 27.730088], [4.140053, 1.754647, 35.804915], [4.119999, 1.755184, 43.841257], [1.414924, 4.528598, 27.763871], [1.383947, 4.522517, 35.806783], [1.343358, 4.504324, 43.885233], [4.175988, 4.497221, 27.738229], [4.145947, 4.516647, 35.804915], [4.108811, 4.547203, 43.841489], [5.434076, 0.426295, 21.715107], [5.522672, 0.374642, 29.760326], [5.522906, 0.376322, 37.822008], [5.46338, 0.377797, 45.886962], [2.773228, 3.132947, 29.760913], [2.763094, 3.138322, 37.822008], [2.819243, 3.143176, 45.87888], [0.045475, 0.354616, 23.711868], [0.0, 0.376582, 31.773532], [-0.044159, 0.380487, 39.835658], [2.825006, 3.112507, 23.722323], [2.762, 3.138582, 31.773532], [2.716186, 3.142531, 39.837368], [2.748199, 2.817156, -0.006522], [-0.041937, 0.366015, 27.742925], [0.0, 0.376582, 35.805849], [0.041313, 0.396487, 43.865355], [2.716339, 3.129538, 27.747877], [2.762, 3.138582, 35.805849], [2.810462, 3.159715, 43.866991], [2.763806, 0.363233, 25.741544], [2.762119, 0.376608, 33.789691], [2.762394, 0.385468, 41.849111], [5.527687, 3.124238, 25.729236], [5.523881, 3.138608, 33.789691], [5.524497, 3.146591, 41.850864], [2.761596, 0.328084, 21.753077], [2.756193, 0.372615, 29.763121], [2.761881, 0.376556, 37.822008], [2.763511, 0.409544, 45.856337], [-0.006485, 3.134128, 29.761863], [0.000119, 3.138556, 37.822008], [0.010375, 3.166328, 45.858152]]}}, "run_times": ["r²SCAN relaxation of a strained layer in the DFT code, 4 runs (20 atoms): 18 to 57 s each on 16 vCPUs (AMD EPYC, Intel Xeon).", "r²SCAN bands and permittivity of a strained layer in the DFT code, 2 runs (20 atoms): 104 to 121 s each on 16 vCPUs (Intel Xeon).", "r²SCAN, HSE06, dielectric-dependent hybrid and spin–orbit levels of a strained layer in the DFT code, 2 runs (20 atoms): 78 to 104 s each on 16 vCPUs (AMD EPYC).", "r²SCAN relaxation of the superlattice (120 atoms): 238 s on 16 vCPUs (AMD EPYC)."]}